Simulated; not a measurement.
{"formula": "BiB3O6", "space_group": "Pca2_1", "property": "point defect", "of": {"defect": "O vacancy", "site": ["O", "4a", 0.2116, 0.3093, 0.5374]}, "method": {"name": "HSE06 supercell at one k-point, with the atoms held where r²SCAN left them after a search in PBEsol, and corrected for its size", "program": "VASP 6.6.1, with our DFT code for the band gap and the permittivities, and pydefect 0.10.1 for the correction", "known_error": "Seven anion vacancies' levels were 0.5 eV from measured ones on average."}, "notes": ["The remaining notes are on the crystal's structure and ground state.", "With spin–orbit coupling a gap in r²SCAN is usually too narrow, so it needn't be nearer the real one than the gap without."], "caution": "Some of these results are doubtful; see the notes after them.", "values": {"host_band_gap_eV": 5.37, "stable_charges": [2, 0, -2], "further_charges_may_be_stable": true, "transition_levels": [{"charges": "+2/0", "above_valence_band_eV": 3.48, "below_conduction_band_eV": 1.89}, {"charges": "0/-2", "above_valence_band_eV": 4.66, "below_conduction_band_eV": 0.71}]}, "structure": {"cell": {"a": 18.464, "b": 4.461, "c": 4.288}, "sites": [["Bi", "4a", 0.1622, 0.1548, 0], ["B", "4a", 0.0016, 0.8245, 0.0808], ["B", "4a", 0.0723, 0.6717, 0.5529], ["B", "4a", 0.2128, 0.634, 0.5298], ["O", "4a", 0.0181, 0.8722, 0.7263], ["O", "4a", 0.0602, 0.3617, 0.628], ["O", "4a", 0.0679, 0.7365, 0.2231], ["O", "4a", 0.1458, 0.7572, 0.6621], ["O", "4a", 0.2116, 0.3093, 0.5374], ["O", "4a", 0.2244, 0.7466, 0.2114]], "relaxed_in": "r²SCAN", "starting_structure": "a calculated one from the Materials Project"}, "ground_state": {"method": "r²SCAN", "program": "our DFT code", "energy_above_hull_meV_per_atom": 0, "magnetic_order": "none"}, "notes_on_the_results": {"notes": ["Charges from +2 to −2 were calculated, in a supercell of 160 atoms whose images lie 8.9 Å apart. There, at one mean-value k-point, away from Γ, VASP relaxed eleven defect structures with PBEsol, and then, with r²SCAN, the best at each charge that the defect held. A relaxation stops, often at its first step in the second functional, once it is predicted to gain under 4 meV more in the first or 8 meV in the second, and that gain is counted. One that runs out of steps may have up to 50 meV left. The size correction (after Kumagai and Oba) uses a static permittivity of 16 to 27 by axis. Of three sites it is on the one that is lowest at a charge of +2, by 0.68 and 1.00 eV in PBEsol. Its other charges were started only there, and on another site its levels may differ. Of the six sites that O has, only three were calculated.", "VASP then ran HSE06 on five of the defect's structures and on the perfect cell, with the atoms held. Those are the states that were stable in r²SCAN or might become so, and the hybrid hasn't tested any other charge. The valence-band top is the perfect cell's highest level, moved by r²SCAN's step from its k-point to the true top, and the gap of 5.4 eV is HSE06's by our DFT code. These values leave out spin–orbit coupling, which narrows the ground state's gap by 1.05 eV.", "As the Fermi level rises through the gap, the defect's charge goes from +2 to 0, then −2. (+2/0) lies 3.48 eV above the valence-band top and 1.89 eV below the conduction-band bottom. It takes more than one electron at once (negative U), and there the charge +1 lies 0.16 eV higher. (0/−2) lies 4.66 eV above the valence-band top and 0.71 eV below the conduction-band bottom. It takes more than one electron at once, but there the charge −1 lies 0.00 eV higher, so near that a negative U isn't shown.", "Counting from the valence-band top, the study from r²SCAN's energies, in the same gap, has (+2/0) at 3.54 eV; (0/−1) at 4.74 eV; (−1/−2) at 4.81 eV.", "At a charge of +2, its nearest B (at first 1.45 Å away) moves about 0.55 Å outwards. At a charge of 0, its nearest B (at first 1.45 Å away) moves about 0.2 Å outwards. At a charge of −2, its nearest B (at first 1.45 Å away) moves about 0.15 Å outwards.", "In the study in r²SCAN, the last electron at a charge of −2 is bound hardly more deeply, if at all, than one that traps itself in the perfect crystal, which gains 0.61 eV with its self-interaction avoided. So it may belong or pass to the host, and that charge may not be stable. In such a compound of Bi, HSE06's gap may be too wide as well as too narrow, and the levels' depths err with it.", "The remaining notes are on the crystal's structure and ground state.", "Without spin–orbit coupling, a wide gap in r²SCAN of an oxide of Bi is typically within about 10% of the measured edge of absorption."]}, "run_times": {"this_property": ["Our DFT code, r²SCAN single point (40 atoms, 30 k-points): 19 s on 4 vCPUs (AMD EPYC).", "Our DFT code, HSE06 single point with band energies (40 atoms, 18 k-points, bands at 5 k-points): 3.0 min on 16 vCPUs (AMD EPYC).", "Our DFT code, r²SCAN single point with band energies (40 atoms, 50 k-points, bands at 4 k-points): 15 s on 16 vCPUs (AMD EPYC).", "Our DFT code, r²SCAN DFPT Γ-point phonons, permittivity and Born charges with their ground state (40 atoms, 30 k-points, further k-points of its own for the field's response): 2.3 min on 16 vCPUs (AMD EPYC).", "pydefect, finite-size charge corrections, 18 runs: 2 to 4 s each on 4 vCPUs, summing to 54 s.", "Its runs, timed or not, include those on the perfect crystal, and the semilocal search for the defect's structures."]}}